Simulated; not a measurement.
{"title": "First ligand exchange, on hydroxylated rutile SnO₂(110), with 4.7 terminal OH and 4.7 bridging OH per nm²: HfCl₄ binds at O–H and loses Cl as HCl", "sort": "first ligand exchange", "process": "Steps of this sort occur in a precursor's half-cycle of atomic layer deposition. These molecules and this surface are one of many combinations that were calculated for comparison, and need not be a working process.", "equation": "O–H* + HfCl₄ → O–HfCl₃* + HCl", "notation": "A star marks what is bound to the surface.", "surface": "hydroxylated rutile SnO₂(110), with 4.7 terminal OH and 4.7 bridging OH per nm²", "molecules": ["HfCl₄, hafnium tetrachloride", "HCl, hydrogen chloride"], "series": [{"series": "on several surfaces: HfCl₄ binds at X–H and loses Cl as HCl", "what_changes": "the surface", "here": "hydroxylated rutile SnO₂(110), with 4.7 terminal OH and 4.7 bridging OH per nm²"}, {"series": "on hydroxylated rutile SnO₂(110), with 4.7 terminal OH and 4.7 bridging OH per nm²: MCl₄ binds at O–H and loses Cl as HCl", "what_changes": "the central atom M", "here": "Hf"}, {"series": "on hydroxylated rutile SnO₂(110), with 4.7 terminal OH and 4.7 bridging OH per nm²: HfL₄ binds at O–H and loses L as HL", "what_changes": "the ligand L", "here": "Cl"}], "method": {"slab": "The slab was cut from the bulk crystal, with 4 trilayers, of which the lowest 2 are held. Water was split on it, at places that were sought with the learned potential PET-MAD and ranked in r²SCAN+rVV10. Its back has the same ending, which is held too. The cell has r²SCAN+rVV10's own lattice constants. Binding on this face changes with the number of layers. On the bare slab, split water is bound about 0.1 eV (6%) more weakly than with five or six. For this record DFT relaxed all but the 90 held atoms of the slab's 180 (Sn₄₈H₂₄O₁₀₈), in a periodic cell of 11.71 by 11.71 Å at 70° (1.29 nm²) that is 32.5 Å high.", "dft": "Plane-wave PAW DFT in our DFT code, with a cutoff of 540 eV (around which the plane waves fade out), the Γ point alone, Gaussian smearing of 0.01 eV and a dipole correction. Each gas is one molecule in a box, at the same cutoff. Structures were converged on r²SCAN+rVV10's own forces, to 0.03 eV/Å unless a doubt says otherwise, by our optimiser, in which a learned potential only chooses the next point. Each energy is then a single point with a search for lower electronic states, magnetic ones included. The values in HSE06-D3(BJ), rev-vdW-DF2 and RPBE are such single points on r²SCAN+rVV10's structures, and not those methods' own minima or saddles. RPBE has no dispersion term, so can put a state that dispersion binds, as it does a large adsorbed molecule, far too high.", "search": "Paths were searched with the potential PET-MAD (PET-MAD-S 1.6, learned from r²SCAN without spin), with D3(BJ) added. From 28 choices of reacting atoms it relaxed 266 poses with the bonds half made, tried to climb from 37 of them to saddles, and drove the bonds from 20 other starts, and found 27 paths, repeats included. The choices were of these sorts: at an OH bonded to one Sn, with that group's own hydrogen; at an OH bonded to two Sn, with that group's own hydrogen; at an OH bonded to two Sn, with the proton of a neighbour, an OH bonded to one Sn; at an OH bonded to one Sn, with the proton of a neighbour, an OH bonded to one Sn; at an OH bonded to one Sn, with the proton of a neighbour, an OH bonded to two Sn; at an OH bonded to two Sn, with the proton of a neighbour, an OH bonded to two Sn; at an OH bonded to two Sn, with that group's own hydrogen, from a start that also touches an OH bonded to one Sn; at an OH bonded to one Sn, with that group's own hydrogen, from a start that also touches an OH bonded to two Sn; and 3 more. A second learned potential made 176 further searches for saddles and relaxed 200 poses of the adsorbed gas. 6 of the lowest paths were then tried in DFT. The record gives one that runs downhill from the gas if there is one, and otherwise the lowest, preferring those without side reactions. Each saddle has a negative curvature in DFT, and was followed down on both sides. A lower path, or another reaction altogether, may exist. Any barrier between the gas and the path's start wasn't searched for in DFT.", "zero_point_terms": "They are harmonic, from the vibrations of 8 atoms at and around the reacting bonds, with all the others held. Each is for r²SCAN+rVV10's own states, and needn't suit a method whose value is between others.", "warnings": "The optimiser's points go through the program's interface for dynamics, which can warn of a trajectory's energy whenever the search jumps to an unrelated structure. A real change of electronic state at a given structure shows against its single point, and is then listed as a doubt."}, "known_errors": ["This sort of step missed our check against measurements. Against 4 measured apparent activation energies, of silanes with silica's OH and of water with Al–CH₃, with zero-point terms added, r²SCAN+rVV10 was off by 0.27 eV on average (31% of their mean size), and too low in 2. On the same structures the error was 0.26 eV (30%) in HSE06-D3(BJ), 0.28 eV (33%) in rev-vdW-DF2, 0.48 eV (56%) in RPBE. Of 5 differences over 0.3 eV between those cases, r²SCAN+rVV10 had the right sign in 3, and was off by 0.45 eV (55%) on average. One reference was measured in supercritical CO₂, and one is our slope through two measured rates. No barrier of a metal precursor, or on a nitride, was checked. As a rough test of energies, one molecule's ligand exchanges in r²SCAN+rVV10 released this share of a whole cycle's measured heat, which includes the film's condensation: 72% for Al₂O₃.", "In 97 random steps of this kind, searched with one potential, a second search with twice the tries found a path more than 0.1 eV lower, or one with no barrier, in 16, where barriers averaged 0.9 eV. Three slower ones hadn't ended, and neither search can find a mechanism that wasn't among its routes.", "On our structures, mostly of non-metals, VASP's single points repeated 133 of r²SCAN+rVV10's barriers to 0.008 eV on average (1% of their mean size), and 159 reaction energies to 0.012 eV (1%). A finer k-mesh moved such values by under 0.01 eV on average (under 1%), and by 0.17 eV at most.", "Energies are electronic ones, extrapolated to no smearing, with no zero-point, thermal or entropy terms and no spin–orbit coupling. They hold for this slab and coverage, and the slab's size wasn't varied for this case."], "doubts": ["Some of these results are doubtful; see the notes after them."], "reacting_bonds": {"site_and_mechanism": "at an OH bonded to one Sn, with that group's own hydrogen", "bonds_to_form": ["H175–Cl182", "Hf181–O174"], "bonds_to_break": ["O174–H175"], "bonds_free_to_break_or_stay": ["Hf181–Cl182"]}, "outcome": "One saddle was found on the path. The path's largest rise is from the adsorbed complex to the products apart.", "values": [{"quantity": "barrier", "definition": "The energy of the saddle less that of the adsorbed complex. The path itself starts 0.58 eV above the latter, and no barrier between those two was calculated.", "eV": {"r²SCAN+rVV10": 0.88, "HSE06-D3(BJ)": 0.86, "rev-vdW-DF2": 0.74, "RPBE": 0.73}, "agreement": "The slab's 3 methods with dispersion span 0.14 eV, or 16% of r²SCAN+rVV10's value.", "zero_point_term_to_add_eV": {"r²SCAN+rVV10": -0.07}}, {"quantity": "saddle's energy from the gas", "definition": "The energy of the saddle less that of the reactants apart. It's negative where the saddle lies below the gas's level.", "eV": {"r²SCAN+rVV10": -1.03, "HSE06-D3(BJ)": -1.27, "rev-vdW-DF2": -0.68, "RPBE": 0.46}, "agreement": "The slab's 3 methods with dispersion agree on the sign, and span 0.59 eV, or 57% of r²SCAN+rVV10's value. RPBE, without dispersion, has the opposite sign to r²SCAN+rVV10.", "zero_point_term_to_add_eV": {"r²SCAN+rVV10": -0.04}}, {"quantity": "reverse barrier", "definition": "The energy of the saddle less that of the path's end.", "eV": {"r²SCAN+rVV10": 0.16, "HSE06-D3(BJ)": 0.15, "rev-vdW-DF2": 0.18, "RPBE": 0.12}, "agreement": "The slab's 3 methods with dispersion span 0.03 eV, or 19% of r²SCAN+rVV10's value.", "zero_point_term_to_add_eV": {"r²SCAN+rVV10": 0.03}}, {"quantity": "largest rise", "definition": "Each method's own largest rise from one state to a later one, between the reactants and the products, among the states that it calculated. In r²SCAN+rVV10 it's from the adsorbed complex to the products apart.", "eV": {"r²SCAN+rVV10": 1.14, "HSE06-D3(BJ)": 1.12, "rev-vdW-DF2": 0.93, "RPBE": 0.73}, "agreement": "The slab's 3 methods with dispersion span 0.21 eV, or 18% of r²SCAN+rVV10's value.", "zero_point_term_to_add_eV": {"r²SCAN+rVV10": -0.15}}, {"quantity": "adsorption energy", "definition": "The energy of the adsorbed complex less that of the reactants apart. It's negative where the gas binds, before it reacts. Places near the reacting sites were searched, and DFT also began from the lowest pose of a separate search over the whole face.", "eV": {"r²SCAN+rVV10": -1.91, "HSE06-D3(BJ)": -2.13, "rev-vdW-DF2": -1.42, "RPBE": -0.27}, "agreement": "The slab's 3 methods with dispersion agree on the sign, and span 0.71 eV, or 37% of r²SCAN+rVV10's value. RPBE, without dispersion, has the same sign as r²SCAN+rVV10.", "zero_point_term_to_add_eV": {"r²SCAN+rVV10": 0.03}}, {"quantity": "reaction energy", "definition": "The energy of the products apart less that of the reactants apart. It's negative where the step releases energy. The surface after was relaxed from this path's end, and may not be in its lowest form.", "eV": {"r²SCAN+rVV10": -0.77, "HSE06-D3(BJ)": -1.0, "rev-vdW-DF2": -0.49, "RPBE": 0.2}, "agreement": "The slab's 3 methods with dispersion agree on the sign, and span 0.51 eV, or 66% of r²SCAN+rVV10's value. RPBE, without dispersion, has the opposite sign to r²SCAN+rVV10.", "zero_point_term_to_add_eV": {"r²SCAN+rVV10": -0.12}}, {"quantity": "reaction energy before anything leaves", "definition": "The energy of the path's end less that of the reactants apart.", "eV": {"r²SCAN+rVV10": -1.18, "HSE06-D3(BJ)": -1.42, "rev-vdW-DF2": -0.86, "RPBE": 0.34}, "agreement": "The slab's 3 methods with dispersion agree on the sign, and span 0.56 eV, or 47% of r²SCAN+rVV10's value. RPBE, without dispersion, has the opposite sign to r²SCAN+rVV10.", "zero_point_term_to_add_eV": {"r²SCAN+rVV10": -0.07}}, {"quantity": "desorption energy of what leaves", "definition": "The energy of the products apart less that of the path's end. It includes the surface's relaxation afterwards, and no barrier to it was searched for.", "eV": {"r²SCAN+rVV10": 0.42, "HSE06-D3(BJ)": 0.41, "rev-vdW-DF2": 0.37, "RPBE": -0.15}, "agreement": "The slab's 3 methods with dispersion agree on the sign, and span 0.05 eV, or 12% of r²SCAN+rVV10's value. RPBE, without dispersion, has the opposite sign to r²SCAN+rVV10.", "zero_point_term_to_add_eV": {"r²SCAN+rVV10": -0.05}}], "rate_constants": {"about": "log₁₀ of rates in s⁻¹ over one saddle at one site, by harmonic transition-state theory. Each takes its method's energies, and r²SCAN+rVV10's quantum vibrations of the atoms that the zero-point terms cover, with those under 50 cm⁻¹ raised to that. The spread is that of the methods with dispersion. It isn't the whole error, since tunnelling, other paths, anharmonic motion and the other atoms' entropy are left out. None is given where a barrier is too low for the theory, or from a molecule that the method binds by under 3kT. They haven't been checked against measurements, and aren't rates of growth or etching.", "tables": [{"of": "From the adsorbed complex over the saddle. The molecule can desorb instead, so this doesn't rank gases by how readily they react. The products lie above this saddle, so the whole step can be far slower.", "rates": [{"celsius": 100, "log10_per_second": {"r²SCAN+rVV10": 1.3, "HSE06-D3(BJ)": 1.6, "rev-vdW-DF2": 3.2, "RPBE": 3.3}, "spread_in_decades": 1.9}, {"celsius": 200, "log10_per_second": {"r²SCAN+rVV10": 3.6, "HSE06-D3(BJ)": 3.8, "rev-vdW-DF2": 5.1, "RPBE": 5.2}, "spread_in_decades": 1.5}, {"celsius": 300, "log10_per_second": {"r²SCAN+rVV10": 5.1, "HSE06-D3(BJ)": 5.3, "rev-vdW-DF2": 6.3, "RPBE": 6.4}, "spread_in_decades": 1.2}, {"celsius": 400, "log10_per_second": {"r²SCAN+rVV10": 6.1, "HSE06-D3(BJ)": 6.3, "rev-vdW-DF2": 7.2, "RPBE": 7.2}, "spread_in_decades": 1.1}]}, {"of": "Backwards from the path's end over the saddle. The molecule can desorb instead, so this doesn't rank gases by how readily they react.", "rates": [{"celsius": 100, "log10_per_second": {"r²SCAN+rVV10": 9.5, "HSE06-D3(BJ)": 9.6, "rev-vdW-DF2": 9.2, "RPBE": null}, "spread_in_decades": 0.4}, {"celsius": 200, "log10_per_second": {"r²SCAN+rVV10": 10.0, "HSE06-D3(BJ)": 10.1, "rev-vdW-DF2": 9.8, "RPBE": null}, "spread_in_decades": 0.3}, {"celsius": 300, "log10_per_second": {"r²SCAN+rVV10": 10.3, "HSE06-D3(BJ)": 10.4, "rev-vdW-DF2": 10.1, "RPBE": null}, "spread_in_decades": 0.3}, {"celsius": 400, "log10_per_second": {"r²SCAN+rVV10": 10.5, "HSE06-D3(BJ)": 10.6, "rev-vdW-DF2": 10.4, "RPBE": null}, "spread_in_decades": 0.2}]}]}, "notes": ["A separate search over sites and conformers found no product of this equation alone that lies more than 0.05 eV below this path's."], "states": {"about": "All of these are r²SCAN+rVV10's, unless a key names another method. An atom's number is its place in the cell, and a bonded neighbour is any atom within about 1.3 times the sum of the covalent radii, which at a saddle can be a mere contact. Energies count from the surface before the step, with any arriving gas far away. An imaginary wavenumber is from DFT's curvature along a direction that the optimiser's model gave, so its size is a lower limit. Stiff vibrations are the harmonic ones above 1300 cm⁻¹, of the atoms around the reacting bonds alone. A slab's gap and edges are those of the whole thin slab at its k-points, surface states and underside included, so they aren't the material's own. Where a molecule has no bound empty level, its LUMO is a state of its box. The dipole is the whole cell's, and is positive where its positive end is on top.", "in_order": [{"state": "the surface before the step", "is": "a minimum", "lengths_Å": {"O174–H175": 0.97}, "stiff_vibrations_per_cm": [3734], "bonded_neighbours_Å": {"O174": "H175 0.97, Sn144 2.02", "H175": "O174 0.97"}, "bader_charges_e": {"O174": -1.24, "H175": 0.59}, "gap_eV": {"r²SCAN+rVV10": 2.29, "HSE06-D3(BJ)": 3.39}, "band_edges_from_the_vacuum_eV": {"r²SCAN+rVV10": {"highest_filled": -7.49, "lowest_empty": -5.2}, "HSE06-D3(BJ)": {"highest_filled": -8.39, "lowest_empty": -5.0}}, "dipole_e_Å": -0.01}, {"state": "the arriving gas", "is": "a molecule of HfCl₄", "lengths_Å": {"Hf181–Cl182": 2.3}, "bonded_neighbours_Å": {"Hf181": "Cl183 2.30, Cl182 2.30, Cl184 2.30, Cl185 2.30", "Cl182": "Hf181 2.30"}, "bader_charges_e": {"Hf181": 2.39, "Cl182": -0.6}, "homo_lumo_gap_eV": {"r²SCAN+rVV10": 5.88, "HSE06-D3(BJ)": 6.82}}, {"state": "the adsorbed complex", "is": "a minimum off the path, the lowest that was found with the gas whole, which may lie at another site", "energy_eV": -1.91, "lengths_Å": {"Hf181–Cl182": 2.36, "Hf181–O172": 2.19, "Hf181–O174": 2.22}, "stiff_vibrations_per_cm": [3655], "bonded_neighbours_Å": {"O172": "H179 0.98, Sn142 2.06, Hf181 2.19", "O174": "H175 0.97, Sn144 2.07, Hf181 2.22", "Hf181": "O172 2.19, O174 2.22, Cl183 2.35, Cl182 2.36, Cl185 2.44, Cl184 2.51", "Cl182": "Hf181 2.36"}, "bader_charges_e": {"O172": -1.29, "O174": -1.29, "Hf181": 2.58, "Cl182": -0.64, "sum over the atoms from the gas": -0.05}, "gap_eV": {"r²SCAN+rVV10": 1.61, "HSE06-D3(BJ)": 2.38}, "dipole_e_Å": -0.92, "other_bonds_since_the_reactants": "O172–Hf181 formed"}, {"state": "the path's start", "is": "a minimum", "energy_eV": -1.33, "lengths_Å": {"H175–Cl182": 2.2, "Hf181–O174": 2.17, "O174–H175": 0.98, "Hf181–Cl182": 2.45}, "stiff_vibrations_per_cm": [3557], "bonded_neighbours_Å": {"O174": "H175 0.98, Sn144 2.04, Hf181 2.17", "H175": "O174 0.98", "Hf181": "O172 2.15, O174 2.17, Cl185 2.36, Cl182 2.45, Cl183 2.48, Cl184 2.50", "Cl182": "Hf181 2.45"}, "bader_charges_e": {"O174": -1.29, "H175": 0.62, "Hf181": 2.56, "Cl182": -0.67, "sum over the atoms from the gas": -0.07}, "gap_eV": {"r²SCAN+rVV10": 1.03, "HSE06-D3(BJ)": 1.81}, "dipole_e_Å": -1.0, "other_bonds_since_the_reactants": "O172–Hf181 formed"}, {"state": "the saddle", "is": "a saddle", "energy_eV": -1.03, "lengths_Å": {"H175–Cl182": 1.7, "Hf181–O174": 2.04, "O174–H175": 1.07, "Hf181–Cl182": 3.23}, "angles_deg": {"O174–H175–Cl182": 158, "Hf181–Cl182–H175": 47, "H175–O174–Hf181": 97, "Cl182–Hf181–O174": 57}, "imaginary_wavenumber_per_cm": 68, "stiff_vibrations_per_cm": [1956], "bonded_neighbours_Å": {"O174": "H175 1.07, Sn144 2.03, Hf181 2.04", "H175": "O174 1.07", "Hf181": "O174 2.04, O172 2.15, Cl185 2.30, Cl183 2.41, Cl184 2.45", "Cl182": "none"}, "bader_charges_e": {"O174": -1.29, "H175": 0.58, "Hf181": 2.56, "Cl182": -0.7}, "gap_eV": {"r²SCAN+rVV10": 0.93, "HSE06-D3(BJ)": 1.72}, "dipole_e_Å": -0.86, "other_bonds_since_the_reactants": "O172–Hf181 formed"}, {"state": "the path's end", "is": "a minimum", "energy_eV": -1.18, "lengths_Å": {"H175–Cl182": 1.33, "Hf181–O174": 1.93, "O174–H175": 1.68, "Hf181–Cl182": 3.94}, "stiff_vibrations_per_cm": [2227], "bonded_neighbours_Å": {"O174": "Hf181 1.93, Sn144 2.01", "H175": "Cl182 1.33", "Hf181": "O174 1.93, O172 2.13, Cl185 2.30, Cl183 2.43, Cl184 2.48", "Cl182": "H175 1.33"}, "bader_charges_e": {"O174": -1.26, "H175": 0.4, "Hf181": 2.54, "Cl182": -0.43}, "gap_eV": {"r²SCAN+rVV10": 1.96, "HSE06-D3(BJ)": 2.79}, "dipole_e_Å": -0.65, "other_bonds_since_the_reactants": "O172–Hf181 formed"}, {"state": "the surface after the step", "is": "a minimum", "lengths_Å": {"Hf181–O174": 1.89}, "bonded_neighbours_Å": {"O174": "Hf181 1.89, Sn144 1.98", "Hf181": "O174 1.89, O172 2.15, Cl185 2.32, Cl183 2.44, Cl184 2.49"}, "bader_charges_e": {"O174": -1.25, "Hf181": 2.53}, "gap_eV": {"r²SCAN+rVV10": 1.89, "HSE06-D3(BJ)": 2.73}, "band_edges_from_the_vacuum_eV": {"r²SCAN+rVV10": {"highest_filled": -7.91, "lowest_empty": -6.02}, "HSE06-D3(BJ)": {"highest_filled": -8.56, "lowest_empty": -5.83}}, "dipole_e_Å": -0.6, "other_bonds_since_the_reactants": "O172–Hf181 formed"}, {"state": "the leaving gas", "is": "a molecule of HCl", "lengths_Å": {"H175–Cl182": 1.28}, "stiff_vibrations_per_cm": [2971], "bonded_neighbours_Å": {"H175": "Cl182 1.28", "Cl182": "H175 1.28"}, "bader_charges_e": {"H175": 0.29, "Cl182": -0.29}, "homo_lumo_gap_eV": {"r²SCAN+rVV10": 7.77, "HSE06-D3(BJ)": 8.29}}]}, "structures": {"about": "Positions in Å of the reacting groups and the atoms that hold them, with the vacuum along +z. The slab is periodic in its plane, so two bonded atoms may be printed a cell apart. The minima and saddles are r²SCAN+rVV10's.", "the path's start": "Sn144 5.91 8.25 18.47; O172 3.41 6.57 20.56; O174 5.69 8.08 20.49; H175 6.54 7.95 20.95; Hf181 4.35 7.67 22.15; Cl182 6.60 7.36 23.07; Cl183 4.71 10.09 22.54; Cl184 1.98 8.40 22.48; Cl185 3.78 5.85 23.54", "the saddle": "Sn144 5.91 8.26 18.47; O172 3.39 6.59 20.57; O174 5.64 8.17 20.49; H175 6.52 8.28 21.08; Hf181 4.34 7.85 22.03; Cl182 7.49 8.39 22.48; Cl183 4.48 10.18 22.62; Cl184 1.96 8.09 22.56; Cl185 4.87 6.26 23.60", "the path's end": "Sn144 5.91 8.25 18.55; O172 3.30 6.53 20.54; O174 5.68 8.09 20.55; H175 7.13 7.97 21.38; Hf181 4.30 7.84 21.88; Cl182 8.23 8.03 22.13; Cl183 4.68 10.13 22.61; Cl184 1.93 8.21 22.52; Cl185 5.17 6.42 23.47"}, "notes_on_the_results": {"doubts": ["The path's start lies 0.58 eV above the adsorbed complex. No path up to it was converged, so a higher saddle may lie there. Or a much easier way may start from that complex."]}, "run_times": ["search for the step's paths with the learned potential PET-MAD and D3(BJ) (185 atoms): 8,585 s on 16 vCPUs (Intel Xeon).", "first guesses at the step's saddles with the learned potential PET-MAD and D3(BJ) (185 atoms): 840 s on 16 vCPUs (AMD EPYC).", "searches for saddles and their ends with a learned potential, and not DFT, 3 runs (185 atoms): 54 to 307 s each on one shared H100.", "turning groups about their bonds, with no energies: 3 s on 4 vCPUs (AMD EPYC).", "relaxations with a learned potential, and not DFT, 2 runs (183 to 185 atoms): 30 to 55 s each on one shared H100.", "checks of the proposed structures with the learned potential PET-MAD and D3(BJ), 2 runs (185 atoms): 50 to 662 s each on 8 vCPUs (AMD EPYC, Intel Xeon).", "r²SCAN+rVV10 relaxation in our DFT code, with the learned potential PET-MAD choosing the steps, 12 runs (180 to 185 atoms): 51 to 190 s each on 16 vCPUs (AMD EPYC, AMD EPYC 9755, Intel Xeon).", "r²SCAN+rVV10 single point in our DFT code, with a search for lower electronic states, 15 runs (180 to 185 atoms): 71 to 243 s each on 16 vCPUs (AMD EPYC, Intel Xeon, Intel Xeon 6975P-C).", "r²SCAN+rVV10 relaxation of a molecule in our DFT code, with the learned potential PET-MAD choosing the steps, 2 runs (2 to 5 atoms): 12 to 17 s each on 8 vCPUs (AMD EPYC).", "r²SCAN+rVV10 single point of a molecule in our DFT code, with a search for lower electronic states, 2 runs (2 to 5 atoms): 14 to 31 s each on 8 vCPUs (AMD EPYC).", "r²SCAN+rVV10 search for saddles and their ends in our DFT code, with the learned potential PET-MAD choosing the steps (185 atoms): 2,996 s on 16 vCPUs (Intel Xeon).", "search for the lowest product with the learned potential PET-MAD and D3(BJ) (185 atoms): 801 s on 16 vCPUs (AMD EPYC).", "relaxations with the learned potential PET-MAD and D3(BJ) (183 atoms): 219 s on 16 vCPUs (AMD EPYC).", "rev-vdW-DF2 single point of a molecule in our DFT code, with a search for lower electronic states, 2 runs (2 to 5 atoms): 10 to 22 s each on 8 vCPUs (AMD EPYC).", "RPBE single point of a molecule in our DFT code, with a search for lower electronic states, 2 runs (2 to 5 atoms): 5 to 8 s each on 8 vCPUs (AMD EPYC).", "HSE06-D3(BJ) single point of a molecule in our DFT code, with a search for lower electronic states, 2 runs (2 to 5 atoms): 9 to 24 s each on 8 vCPUs (AMD EPYC).", "rev-vdW-DF2 single point in our DFT code, with a search for lower electronic states (180 atoms): 87 s on 16 vCPUs (AMD EPYC).", "RPBE single point in our DFT code, with a search for lower electronic states (180 atoms): 76 s on 16 vCPUs (AMD EPYC).", "HSE06-D3(BJ) single point in our DFT code, with a search for lower electronic states (180 atoms): 20 s on one H200.", "rev-vdW-DF2 single points on 5 structures in our DFT code, with a search for lower electronic states (185 atoms): 622 s on 16 vCPUs (Intel Xeon 6975P-C).", "RPBE single points on 5 structures in our DFT code, with a search for lower electronic states (185 atoms): 572 s on 16 vCPUs (AMD EPYC 9755).", "HSE06-D3(BJ) single points on 5 structures in our DFT code, with a search for lower electronic states (185 atoms): 4,408 s on 16 vCPUs (AMD EPYC 9755).", "r²SCAN+rVV10 force constants by finite differences in our DFT code, 6 runs (180 to 185 atoms): 232 to 1,239 s each on 16 vCPUs (AMD EPYC, AMD EPYC 9755, Intel Xeon).", "r²SCAN+rVV10 force constants by finite differences in our DFT code, 2 runs (2 to 5 atoms): 21 to 82 s each on 8 vCPUs (AMD EPYC).", "search for paths from the adsorbed complex with the learned potential PET-MAD and D3(BJ) (185 atoms): 3,848 s on 8 vCPUs (AMD EPYC 9755).", "r²SCAN+rVV10 search for a saddle in our DFT code, with the learned potential PET-MAD choosing the steps, 2 runs (185 atoms): 265 to 286 s each on 16 vCPUs (AMD EPYC 9755)."]}